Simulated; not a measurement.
{"formula": "CsI", "space_group": "Pm-3m", "property": "an insulator's band gap by Slater's half-occupation idea, a semilocal stand-in for GW", "method": {"name": "the DFT-1/2 method, starting from the crystal as relaxed in r²SCAN+rVV10", "program": "VASP 6.6.1; Quantum ESPRESSO 7.5 for the free atoms' tabulated potentials", "run_in": "PBEsol-1/2", "in_general": "Ferreira, Marques and Teles's method (2008) adds to PBEsol the change in an atom's potential on losing half an electron, cut off to give the widest gap. It is self-consistent, without spin–orbit coupling. Against Tran and Blaha's measured gaps (2017), ours average 0.3 eV too wide for 32 semiconductors (at worst 1.0), and too narrow for five wide-gap oxides (0.5), seven wide-gap halides (1.0), and copper(I) oxide and halides (0.9). Quantum ESPRESSO's atomic code gives that change in the potential, and VASP the levels. Our own scripts trim the change, add it to the PAW data, choose the shells and radii, and find the band edges.", "caveats": ["Its base functional and its rule for d shells were kept here partly because the alternatives overshot measured gaps further, and this crystal may have been among those compared."]}, "values": {"band_gap_in_PBEsol-1/2_in_eV": 5.78, "excess_of_the_least_direct_gap_over_the_band_gap_in_PBEsol-1/2_in_eV": 0}, "structure": {"cell": {"a": 4.537}, "sites": [["Cs", "1a", 0, 0, 0], ["I", "1b", 0.5, 0.5, 0.5]], "relaxed_in": "r²SCAN+rVV10", "starting_structure": "a measured one from the Crystallography Open Database"}, "notes_on_the_results": {"notes": ["Band gap in PBEsol-1/2, by VASP, on the structure that r²SCAN+rVV10 gave: 5.78 eV, direct, at Γ.", "In plain PBEsol, the valence top's projection on the atoms' orbitals is 95% I p. Half an electron was taken from I 5p.", "The radius was scanned on a coarser k-mesh, where plain PBEsol gives a gap of 3.77 eV. With I 5p's potential cut off at 2.02, 2.37 and 2.77 Å, the gap is 5.58, 5.77 and 5.42 eV, so 2.31 Å was taken, at the peak of a curve through those.", "With the correction, the projection is 95% I p at the valence top, and 74% Cs s and 26% I s at the conduction bottom. Only 40% of the bottom projects on the atoms' orbitals, so much of it lies outside their spheres, which those shares don't show.", "Band gap in r²SCAN+rVV10 itself, by our DFT code in the ground state: 4.53 eV, indirect, from M to Γ."]}, "run_times": {"this_calculation": ["VASP, PBEsol-1/2 ground state and band-edge search, with the coarser runs that choose the correction (2 atoms, 5×5×5 k-mesh): 30 s on 16 vCPUs (AMD EPYC)."]}}